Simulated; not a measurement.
{"material": "ZnO with Mg on 50% of the cation sites, as a (0001) film at +1% biaxial strain", "wanted": "its permittivity, stiffness and piezoelectric constants", "series": ["ZnO with n Mg on cation sites, in a cell of 48 formula units, as a film at +1% strain: the number n changes", "ZnO with 24 Mg on cation sites, in a cell of 48 formula units, as a film: the strain changes"], "method": "Plane-wave PAW DFT in our DFT code, at 0 K, in a neutral periodic cell of 48 formula units, Zn24Mg24O48, with a smooth cutoff centred at 570 eV (510 in HSE06). Structures were searched with the learned potential PET-MAD, and relaxed on the forces of r²SCAN+rVV10. The cations are in one fixed quasi-random arrangement. The film is a bulk cell with no surfaces, whose plane is held at this strain from the same composition's stress-free wurtzite phase (positive is tensile). Its height is free. Values in r²SCAN, PBEsol and LDA are each relaxed again in that functional, on its own lattice. Gaps are between the last filled and the first empty level on four k-points that include Γ, after a search for lower electronic states, and HSE06's are on the r²SCAN+rVV10 structures. Optical permittivities and Born charges are by perturbation theory, on k-points that our DFT code refines. The ions' harmonic response, the stiffness and the Berry phases are by finite differences on a shifted 2×2×2 k-mesh.", "definitions": "Permittivities are relative and at fixed strain, stiffnesses are at fixed field, and piezoelectric constants are the proper ones. All are those of one domain, with no part from moving walls, hopping defects or a change of phase. Axis 3 is c, from a cation to the anion that it bonds along c, and the tensors are averaged about it. d33f = e33/C33 and e31f = e31 − e33·C13/C33 are a clamped film's, kt² = e33²/(e33² + ε₀·ε33·C33), and the sound speed is the longitudinal one at open circuit. Stiffnesses are the slopes of the stress in the strained state, and C13 is that of σ3. The effective polar frequency is that at which one vibration with all the Born charges' strength would give the ions' part of the permittivity. The shifts are means along axis 3, for a field or a strain along it, and linearity is tested only there. Coordinations are Hoppe's effective ones.", "known_errors": ["Mean errors of r²SCAN+rVV10 against measurements at room temperature, with marks that were set beforehand: undoped wurtzites' stiffness, 5% on 15 values (mark 10%); undoped wurtzites' piezoelectric constants, 17% on 6 values (mark 20%); undoped wurtzites' static permittivity, 8% on 5 values (mark 15%); d33 in wurtzite alloys other than AlScN, 57% on 4 values (mark 30%), which misses; their gain in d33, 37% on 6 changes with doping (mark 50%); wurtzites' optical permittivity, 12% on 11 values (mark 10%) and 37% on 5 changes with doping (mark 50%), which misses.", "For ZnO and its alloys alone, the sizes were off by these amounts: static permittivity +12 to +18% (2 values); constants e +9 to +43% (3 values); constants d +71 to +122% (2 values); stiffness −19 to +14% (5 values); optical permittivity +13 to +20% (7 values).", "Most alloys' measured values are films' or resonators', and laboratories differ by up to about half, so that error may not all be the method's. Strained films, GaN's piezoelectric constants and hosts other than AlN, GaN and ZnO weren't checked against measurements.", "Against denser k-meshes, in three alloys, the semilocal permittivities, stiffnesses and e33 moved by 0.2% at most, and the shears' e by under 2%.", "In 8 polar cells VASP, along our DFT code's patterns of shifts, differed on average by 12.6% in the ions' part of ε33, 1.2% in e33 and 0.3% in C33.", "In 12 nitride alloys, the standard deviation between two or three quasi-random arrangements was 0 to 8% in e33, 1 to 12% in d33f and 0 to 5% in ε33."], "phases": {"wurtzite": {"static_permittivity_33": {"r²SCAN+rVV10": 8.12, "r²SCAN": 8.16, "PBEsol": 8.8, "LDA": 8.34}, "static_permittivity_11": {"r²SCAN+rVV10": 6.79, "r²SCAN": 6.87, "PBEsol": 7.41, "LDA": 7.03}, "optical_permittivity_33": {"r²SCAN+rVV10": 3.48, "r²SCAN": 3.45, "PBEsol": 3.86, "LDA": 3.78}, "optical_permittivity_11": {"r²SCAN+rVV10": 3.41, "r²SCAN": 3.39, "PBEsol": 3.77, "LDA": 3.69}, "e33_C_per_m2": {"r²SCAN+rVV10": 1.77, "r²SCAN": 1.69, "PBEsol": 1.7, "LDA": 1.79}, "e31_C_per_m2": {"r²SCAN+rVV10": -0.64, "r²SCAN": -0.6, "PBEsol": -0.61, "LDA": -0.65}, "e15_C_per_m2": {"r²SCAN+rVV10": -0.41, "r²SCAN": -0.4, "PBEsol": -0.4, "LDA": -0.43}, "d33f_pm_per_V": {"r²SCAN+rVV10": 11.39, "r²SCAN": 10.72, "PBEsol": 11.3, "LDA": 11.14}, "e31f_C_per_m2": {"r²SCAN+rVV10": -1.84, "r²SCAN": -1.69, "PBEsol": -1.72, "LDA": -1.88}, "thickness_coupling_kt2_percent": {"r²SCAN+rVV10": 21.9, "r²SCAN": 20.1, "PBEsol": 19.8, "LDA": 21.2}, "C33_GPa": {"r²SCAN+rVV10": 155, "r²SCAN": 158, "PBEsol": 150, "LDA": 160}, "C11_GPa": {"r²SCAN+rVV10": 203, "r²SCAN": 201, "PBEsol": 191, "LDA": 207}, "C12_GPa": {"r²SCAN+rVV10": 115, "r²SCAN": 111, "PBEsol": 107, "LDA": 119}, "C13_GPa": {"r²SCAN+rVV10": 106, "r²SCAN": 102, "PBEsol": 99, "LDA": 110}, "C44_GPa": {"r²SCAN+rVV10": 50, "r²SCAN": 51, "PBEsol": 47, "LDA": 49}, "sound_speed_along_c_km_per_s": {"r²SCAN+rVV10": 6.81, "r²SCAN": 6.82, "PBEsol": 6.65, "LDA": 6.8}, "gap_eV": {"r²SCAN+rVV10": 2.43, "r²SCAN": 2.47, "PBEsol": 1.84, "LDA": 1.98, "HSE06": 3.67}, "lattice_constants_A": {"r²SCAN+rVV10": [3.28, 5.069], "r²SCAN": [3.287, 5.089], "PBEsol": [3.287, 5.093], "LDA": [3.247, 5.028]}, "what_explains_them_in_r²SCAN+rVV10": {"c_over_a": 1.546, "mean_u": 0.3914, "least_and_most_buckling_of_a_column_A": [0.54, 0.56], "volume_per_cation_site_A3": 23.61, "density_g_per_cm3": 4.279, "by_element": {"Zn": {"coordination": 4.0, "bond_A": 1.98, "bader_charge_e": 1.27, "born_charge_11_33_e": [1.99, 2.02], "shift_against_O_pm_per_MV_per_cm": 0.31, "shift_against_O_pm_per_percent_of_strain": 1.41}, "Mg": {"coordination": 4.0, "bond_A": 1.97, "bader_charge_e": 1.73, "born_charge_11_33_e": [1.87, 1.97], "shift_against_O_pm_per_MV_per_cm": 0.29, "shift_against_O_pm_per_percent_of_strain": 1.69}, "O": {"coordination": 4.0, "bond_A": 1.975, "bader_charge_e": -1.5, "born_charge_11_33_e": [-1.93, -1.99]}}, "mean_stress_in_the_plane_GPa": 1.9, "effective_polar_frequency_11_33_per_cm": [456, 403], "ions'_part_of_the_permittivity_33": {"linear": 4.64, "between fields of ±1 MV/cm": 4.64}, "with_the_ions_clamped": {"e33_C_per_m2": -0.35, "C33_GPa": 268}, "ions'_part_of_e33_C_per_m2": {"linear": 2.12, "between strains of ±0.5%": 2.12}}}}, "changes": {"from": "ZnO with Mg on 50% of the cation sites, as a (0001) film at 0% biaxial strain", "the wurtzite phase's static permittivity along c": {"r²SCAN+rVV10": 0.36, "r²SCAN": 0.34, "PBEsol": 0.37, "LDA": 0.37, "methods_agree_on_the_sign": "yes"}, "the wurtzite phase's e33, in C/m²": {"r²SCAN+rVV10": 0.23, "r²SCAN": 0.21, "PBEsol": 0.22, "LDA": 0.23, "methods_agree_on_the_sign": "yes"}, "the wurtzite phase's d33 with its plane clamped, in pm/V": {"r²SCAN+rVV10": 2.92, "r²SCAN": 2.63, "PBEsol": 2.8, "LDA": 2.83, "methods_agree_on_the_sign": "yes"}, "the wurtzite phase's thickness coupling kt², in %": {"r²SCAN+rVV10": 5.9, "r²SCAN": 5.4, "PBEsol": 5.4, "LDA": 5.7, "methods_agree_on_the_sign": "yes"}, "the wurtzite phase's C33, in GPa": {"r²SCAN+rVV10": -27, "r²SCAN": -25, "PBEsol": -24, "LDA": -28, "methods_agree_on_the_sign": "yes"}}, "r²SCAN+rVV10_structure_of_the_wurtzite_phase": {"cell_A": [[9.839, 0.0, 0.0], [0.0, 11.361, 0.0], [0.0, 0.0, 10.138]], "fractional_positions": {"Zn": "0.9986 0.9975 0.9996; 0.1693 0.2491 0.9998; 0.0015 0.0011 0.5001; 0.1643 0.2518 0.4996; 0.9999 0.1673 0.7510; 0.1687 0.4159 0.7521; 0.9998 0.6650 0.2489; 0.9994 0.4981 0.5011; 0.0011 0.6669 0.7503; 0.3337 0.1683 0.2518; 0.4998 0.4164 0.2516; 0.5021 0.2504 0.5016; 0.5011 0.9167 0.2498; 0.4979 0.9173 0.7514; 0.8320 0.2495 0.0008; 0.6650 0.0005 0.5011; 0.8335 0.2493 0.5002; 0.6663 0.1674 0.7517; 0.8327 0.4167 0.7510; 0.6644 0.4996 0.0001; 0.8327 0.9153 0.2516; 0.6697 0.5009 0.4993; 0.8329 0.7471 0.5006; 0.6675 0.6669 0.7524", "Mg": "0.9990 0.1657 0.2466; 0.1666 0.4164 0.2481; 0.9998 0.4995 0.9975; 0.1660 0.7495 0.0007; 0.1645 0.9162 0.2506; 0.1651 0.7495 0.5002; 0.1660 0.9175 0.7507; 0.3329 0.0020 0.0015; 0.4993 0.2521 0.9990; 0.3337 0.0006 0.4990; 0.3334 0.1665 0.7480; 0.5018 0.4177 0.7480; 0.3357 0.5005 0.0008; 0.4988 0.7510 0.9993; 0.3338 0.6669 0.2521; 0.3320 0.5000 0.5005; 0.5016 0.7500 0.5014; 0.3319 0.6663 0.7512; 0.6682 0.9989 0.9982; 0.6661 0.1661 0.2492; 0.8329 0.4164 0.2478; 0.8358 0.7501 0.9979; 0.6673 0.6673 0.2482; 0.8337 0.9181 0.7467", "O": "0.9991 0.9991 0.1958; 0.1661 0.2496 0.1961; 0.9997 0.1668 0.4419; 0.1667 0.4176 0.4428; 0.0005 0.0009 0.6959; 0.1665 0.2501 0.6956; 0.0001 0.1663 0.9477; 0.1683 0.4172 0.9487; 0.9997 0.4984 0.1923; 0.1676 0.7499 0.1963; 0.9999 0.6652 0.4457; 0.1676 0.9160 0.4455; 0.0009 0.4991 0.6977; 0.1673 0.7512 0.6954; 0.0010 0.6660 0.9461; 0.1680 0.9162 0.9461; 0.3318 0.0003 0.1970; 0.5003 0.2501 0.1938; 0.3335 0.1678 0.4487; 0.5001 0.4176 0.4488; 0.3316 0.0004 0.6943; 0.5000 0.2509 0.6980; 0.3350 0.1667 0.9426; 0.4993 0.4171 0.9423; 0.3332 0.5007 0.1963; 0.4997 0.7494 0.1950; 0.3336 0.6672 0.4476; 0.4995 0.9162 0.4463; 0.3344 0.5004 0.6954; 0.4993 0.7494 0.6968; 0.3328 0.6668 0.9462; 0.4991 0.9177 0.9476; 0.6673 0.9999 0.1933; 0.8325 0.2497 0.1967; 0.6667 0.1663 0.4436; 0.8339 0.4157 0.4429; 0.6658 0.0005 0.6975; 0.8330 0.2501 0.6957; 0.6652 0.1661 0.9483; 0.8326 0.4165 0.9470; 0.6664 0.5003 0.1965; 0.8337 0.7496 0.1928; 0.6662 0.6671 0.4428; 0.8331 0.9160 0.4488; 0.6679 0.5011 0.6951; 0.8337 0.7505 0.6971; 0.6668 0.6679 0.9490; 0.8328 0.9156 0.9412"}}, "run_times": ["one phase's search with PET-MAD, and its r²SCAN+rVV10 relaxations in our DFT code (96 atoms): 93 s on 4 vCPUs (AMD EPYC).", "one phase's search with PET-MAD, and its r²SCAN+rVV10 relaxations in our DFT code (96 atoms): 87 s on 8 vCPUs (AMD EPYC).", "one phase's r²SCAN+rVV10 relaxations in our DFT code as a clamped film, with starts and steps from PET-MAD (96 atoms): 85 s on 8 vCPUs (AMD EPYC).", "r²SCAN+rVV10 relaxations and responses to fields and strains, for 1 phase, in our DFT code (96 atoms): 97 s on one H200.", "the phases relaxed again in r²SCAN, in our DFT code, with steps from PET-MAD (96 atoms): 84 s on 8 vCPUs (AMD EPYC).", "r²SCAN relaxations and responses to fields and strains, for 1 phase, in our DFT code (96 atoms): 64 s on one H200.", "the phases relaxed again in PBEsol, in our DFT code, with steps from PET-MAD (96 atoms): 67 s on 8 vCPUs (AMD EPYC).", "PBEsol relaxations and responses to fields and strains, for 1 phase, in our DFT code (96 atoms): 54 s on one H200.", "the phases relaxed again in LDA, in our DFT code, with steps from PET-MAD (96 atoms): 70 s on 8 vCPUs (AMD EPYC).", "LDA relaxations and responses to fields and strains, for 1 phase, in our DFT code (96 atoms): 59 s on one H200.", "HSE06 single points in our DFT code, with a search for lower electronic states (96 atoms): 14 s on one H200."]}